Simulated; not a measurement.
{"formula": "YGe3", "space_group": "Cmcm", "property": "a calculation that gave no result", "of": {"calculation": "a search for hops in a learned potential", "settings": {"ion": "Ge", "by": "interstitial"}}, "method": {"name": "a search for hops in a learned potential, for the crystal as relaxed in r²SCAN", "program": "UPET 0.3.1, and the DFT code"}, "structure": {"cell": {"a": 4.017, "b": 21.13, "c": 3.896}, "sites": [["Y", "4c", 0, 0.0838, 0.25], ["Ge", "4c", 0, 0.4622, 0.25], ["Ge", "4c", 0, 0.6904, 0.25], ["Ge", "4c", 0, 0.8074, 0.25]], "relaxed_in": "r²SCAN", "starting_structure": "a calculated one from the Materials Project"}, "ground_state": {"method": "r²SCAN", "program": "dft", "energy_above_hull_meV_per_atom": 43, "magnetic_order": "none"}, "notes_on_the_results": {"notes": ["No barrier is given for interstitial Ge, since the search in the learned potential failed to reach the saddle of a hop that may decide the barrier, and a second search, in PET-OMat, gave no sound path either. So DFT had no sound path to calculate. The search ran in the learned potential PET-MAD, in a supercell of 72 atoms that repeats every 11.7 Å, with the crystal's lattice held. The interstitial and its saddles were then relaxed again in a cell of 288 atoms (16.9 Å), whose energies are given. In PET-MAD the perfect supercell is slightly unstable: relaxed from small random shifts, its atoms end up to 0.13 Å from their sites, and its energy falls by 0.8 meV per atom, or 0.05 eV in all. The hops are those of the distorted supercell, with one of each kind standing for the rest. The interstitial is at (0.50, 0.15, 0.75), with 5 Ge at 2.52 to 2.63 Å and 4 Y at 3.15 to 3.21 Å. Energies are counted from the interstitial's lowest form. The lowest hops are one in which 2 atoms move together, by 2.12 and 2.12 Å, with its saddle at 0.53 eV; one in which 2 atoms move together, by 2.20 and 2.18 Å, at 0.66 eV. Of 13 candidate hops, 6 were followed to a saddle, and 4 of those proved to be several hops in a row. As the potential relaxes them, without DFT, the hops that it followed to a saddle cross the crystal along c at 0.53 eV, which is at best an upper limit. That figure doesn't count as a value. Halfway along, and roughly relaxed by the potential in the smaller cell, one hop whose saddle wasn't reached lies at 0.70 eV. The search broke down there, so that is no result. Its band had its highest image at 19.97 eV when given up, which is no result either. The search was then repeated with PET-OMat as the potential. As the potential relaxes them, without DFT, the hops that it followed to a saddle cross the crystal along c at 0.39 eV, which is at best an upper limit. That figure doesn't count as a value. Halfway along, and roughly relaxed by the potential in the smaller cell, one hop whose saddle wasn't reached lies at 0.24 eV. The search broke down there, so that is no result. Its band had its highest image at 5.27 eV when given up, which is no result either. Every barrier, place, length and energy here, but the perfect crystal's, comes from structures that the learned potential relaxed and DFT didn't. Fixed settings of the search for hops, unless a run says otherwise: BFGS relaxes the defect's forms to 0.015 eV/Å or for 150 steps, whichever comes first. Each hop is first relaxed halfway along, in up to 5 of the roomiest ways past the atoms in between. Only hops that may bear on a barrier, and a few more, get a band, by one of those ways. Another way gets one only if its middle lies below that band's top, so a lower way can be missed. A band starts with 5 to 9 images between its ends, and has springs of 1 eV/Å² and the improved tangent. FIRE moves it to 0.3 eV/Å or for 25 steps, and then, with its top image climbing and looser limits for the others, to 0.04 eV/Å or for 80 steps. A band that passes a resting place is split there. A top image that hasn't settled is then moved on its own, by BFGS. A hop is given up if its ends relax to other places, if over 0.12 eV/Å is left on its top image, or if an atom jumps over 2.2 Å between images. In a larger cell BFGS relaxes each form and saddle to 0.01 eV/Å or for 110 steps, with a saddle kept from moving along its band. Any band still running 120 minutes into the search is stopped, and so is any relaxation at 180 minutes. Within one search, any second potential only recalculates the energies, with no atom moved, and its figures aren't given here."]}, "run_times": {"this_calculation": ["The learned potential PET-MAD, relaxations and nudged elastic bands for an interstitial's hops, then single points of the smaller cell in PET-OMat (73 atoms, at least 6 paths, minima and saddles relaxed again with 289 atoms): 50 min on 16 vCPUs (AMD EPYC).", "The learned potential PET-OMat, relaxations and nudged elastic bands for an interstitial's hops, then single points of the smaller cell in PET-MAD (73 atoms, at least 6 paths, minima and saddles relaxed again with 289 atoms): 30 min on 16 vCPUs (AMD EPYC).", "Together these used 21 vCPU-hours."]}}